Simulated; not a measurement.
{"formula": "C10H9ClN4S", "space_group": "P-1", "property": "Bader charges", "method": {"name": "r²SCAN+rVV10, with Bader's analysis of the density", "program": "our DFT code", "known_error": "In our tests on over 100 crystals, our DFT code's and VASP's mean charges of an element differed by 0.01 e in the median, and by about 0.3 e at most, in perchlorates, where our DFT code's match a calculation with all the electrons."}, "notes": ["Sites are numbered by element in the order of the structure's list, and are given only where an element's atoms differ by 0.05 e or more.", "A Bader charge is not an oxidation state: in a salt it's usually smaller, and in an alloy it also counts how the atoms share the space.", "Our own script averages the atoms' charges, and gives any maximum of the density on a bond between two like atoms of a non-metal or metalloid to those atoms.", "The remaining notes are on the crystal's structure and ground state.", "In a crystal of molecules, the gap in r²SCAN+rVV10 was typically 35 to 45% narrower than by G₀W₀ in our tests."], "structure": {"cell": {"a": 7.018, "b": 7.114, "c": 11.685, "alpha": 91.21, "beta": 94.81, "gamma": 110.29}, "sites": [["C", "2i", 0.0472, 0.2158, 0.3985], ["C", "2i", 0.0795, 0.172, 0.8143], ["C", "2i", 0.1083, 0.6944, 0.6334], ["C", "2i", 0.1859, 0.237, 0.928], ["C", "2i", 0.2, 0.4249, 0.9738], ["C", "2i", 0.2253, 0.0104, 0.3829], ["C", "2i", 0.2723, 0.1187, 0.9936], ["C", "2i", 0.2954, 0.4945, 0.083], ["C", "2i", 0.3722, 0.1882, 0.1015], ["C", "2i", 0.3819, 0.3755, 0.1453], ["H", "2i", 0.0273, 0.278, 0.7672], ["H", "2i", 0.082, 0.6268, 0.7163], ["H", "2i", 0.1045, 0.5805, 0.569], ["H", "2i", 0.1351, 0.5178, 0.9229], ["H", "2i", 0.2606, 0.8098, 0.6434], ["H", "2i", 0.2603, 0.9722, 0.9586], ["H", "2i", 0.3056, 0.6396, 0.1193], ["H", "2i", 0.4066, 0.1409, 0.5365], ["H", "2i", 0.439, 0.0978, 0.1531], ["N", "2i", 0.0456, 0.993, 0.7735], ["N", "2i", 0.0671, 0.0631, 0.3313], ["N", "2i", 0.1781, 0.2589, 0.4896], ["N", "2i", 0.2852, 0.1327, 0.4781], ["S", "2i", 0.3253, 0.841, 0.339], ["Cl", "2i", 0.4907, 0.5362, 0.7201]], "relaxed_in": "r²SCAN+rVV10", "starting_structure": "a measured one from the Crystallography Open Database"}, "values": {"mean_charges_e": {"C": 0.25, "H": 0.12, "N": -0.83, "S": -0.03, "Cl": -0.23}, "charges_of_unlike_sites_e": {"C1": 1.07, "C2": 0.67, "C3": 0.02, "C4": 0.01, "C5": -0.03, "C6": 0.67, "C7": -0.02, "C8": 0.02, "C9": 0.01, "C10": 0.04, "H1": 0.11, "H2": 0.05, "H3": 0.08, "H4": 0.06, "H5": 0.07, "H6": 0.07, "H7": 0.09, "H8": 0.5, "H9": 0.09, "N1": -0.78, "N2": -0.91, "N3": -0.75, "N4": -0.88}, "mean_basin_volumes_Å3": {"C": 9.7, "H": 6.4, "N": 13.4, "S": 31.9, "Cl": 28.4}}, "ground_state": {"method": "r²SCAN+rVV10", "program": "our DFT code", "energy_above_hull_meV_per_atom": 306, "magnetic_order": "none"}, "run_times": {"this_property": ["Our DFT code, r²SCAN+rVV10 single point with Bader charges (50 atoms, 80 k-points): 26 s on 16 vCPUs (AMD EPYC)."]}}